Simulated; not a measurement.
{"formula": "K3Ca2BiO6", "space_group": "C2/m", "property": "refractive index and optical absorption", "method": {"name": "r²SCAN by independent particles, moved to HSE06's gap, without excitons, local fields, phonons or spin–orbit coupling", "program": "dft", "known_error": "In our tests on 54 crystals with direct gaps over 1.2 eV, it missed the refractive index measured below the gap by 3% on average, while Abbe numbers were about a quarter too high, and absorption near the edge was often only half the measured."}, "notes": ["The onsets share the error of HSE06's gap. In our tests on 150 semiconductors to which it gave 1 to 4 eV, HSE06 missed the measured gap by 0.3 eV on average, and was up to about 1 eV too narrow in ionic ones.", "The remaining notes are on the crystal's structure and ground state.", "The gap in r²SCAN is typically 20 to 30% too narrow, by our tests."], "structure": {"cell": {"a": 5.954, "b": 10.303, "c": 6.474, "beta": 107.94}, "sites": [["K", "2a", 0, 0, 0], ["K", "4g", 0, 0.3289, 0], ["Ca", "4h", 0, 0.1665, 0.5], ["Bi", "2d", 0, 0.5, 0.5], ["O", "4i", 0.2611, 0, 0.6914], ["O", "8j", 0.2158, 0.348, 0.6907]], "relaxed_in": "r²SCAN", "starting_structure": "a calculated one from the Alexandria database"}, "values": {"refractive_index_at_long_wavelengths": 1.86, "electronic_permittivity": 3.47, "refractive_index_at_589_nm": 1.92, "refractive_index_at_589_nm_by_polarisation": {"perpendicular to the ab plane": 1.87, "along a": 1.95, "along b": 1.95}, "birefringence_at_long_wavelengths": 0.063, "birefringence_at_589_nm": 0.076, "abbe_number": 18, "onset_of_direct_absorption_at_1_per_μm_eV": 3.47, "onset_above_band_gap_eV": 0.13, "onset_of_direct_absorption_at_10_per_μm_eV": 3.75, "direct_absorption_at_589_nm_per_μm": 0, "efficiency_of_an_ideal_solar_cell_0.5_μm_thick_by_direct_absorption_percent": 1.3}, "ground_state": {"method": "r²SCAN", "program": "dft", "energy_above_hull_meV_per_atom": 0, "magnetic_order": "none"}, "notes_on_the_results": {"notes": ["Every transition is moved up by 0.94 eV, which makes the least direct gap 3.47 eV, as in HSE06. The band gap in HSE06 is 3.34 eV, and without phonons nothing is absorbed between the two.", "The transition across r²SCAN's least direct gap, at Γ, is allowed: its Kane energy 2|p|²/m is 3.21 eV, as a mean over polarisations. That is summed over the 4 transitions within about 0.03 eV of the lowest.", "The polarisations' onsets lie close together: their spread, from where one reaches 1 per μm to where all do, is 0.01 eV.", "Up to 10 eV, the mean ε₂, smoothed by 0.1 eV, has peaks of 2.8 at 4.5 eV, 8.1 at 6.9 eV and 5.9 at 9.2 eV."]}, "run_times": {"this_property": ["HSE06 single point with band energies (12 atoms, 63 k-points, bands at 7 k-points): 61 s on 16 vCPUs (Intel Xeon).", "r²SCAN single point with independent-particle optics (12 atoms, 100 k-points, 99 bands, k·p interpolation between the k-points): 49 s on 4 vCPUs (Intel Xeon).", "r²SCAN single point with independent-particle optics (12 atoms, 100 k-points, 1 k-point for the optics, 31 empty bands): 18 s on 4 vCPUs (Intel Xeon).", "Together these used 21 vCPU-minutes."]}}